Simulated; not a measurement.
{"formula": "BiGeF7", "space_group": "P2_1", "property": "refractive index and optical absorption", "method": {"name": "r²SCAN by independent particles, moved to HSE06's gap, without excitons, local fields, phonons or spin–orbit coupling", "program": "dft", "known_error": "In our tests on 54 crystals with direct gaps over 1.2 eV, it missed the refractive index measured below the gap by 3% on average, while Abbe numbers were about a quarter too high, and absorption near the edge was often only half the measured."}, "notes": ["If p, d or f levels of Bi form a band edge, spin–orbit coupling mixes them, which can brighten a weak or forbidden transition, though not one that parity forbids, and can shrink the spread between polarisations.", "The onsets share the error of HSE06's gap. In our tests on 56 compounds of Tl, Pb or Bi, HSE06 without spin–orbit coupling missed the measured gap by 0.5 eV on average, and was usually too wide.", "Coordinates of k are in the reciprocal axes of the conventional cell.", "The remaining notes are on the crystal's structure and ground state.", "Without spin–orbit coupling, the gap in r²SCAN of a compound of Pb, Bi or Po can be far wider than the real one, as it is in PbTe and Bi₂Te₃.", "With spin–orbit coupling a gap in r²SCAN is usually too narrow, so it needn't be nearer the real one than the gap without."], "caution": "Some of these results are doubtful; see the notes after them.", "structure": {"cell": {"a": 5.972, "b": 5.356, "c": 8.046, "beta": 100.42}, "sites": [["Bi", "2a", 0.1673, 0, 0.1833], ["Ge", "2a", 0.3004, 0.0203, 0.7191], ["F", "2a", 0.0474, 0.8403, 0.7177], ["F", "2a", 0.0884, 0.6513, 0.0335], ["F", "2a", 0.1323, 0.3064, 0.7168], ["F", "2a", 0.2492, 0.0163, 0.4943], ["F", "2a", 0.357, 0.039, 0.9489], ["F", "2a", 0.4523, 0.7126, 0.2842], ["F", "2a", 0.4762, 0.7482, 0.732]], "relaxed_in": "r²SCAN", "starting_structure": "a guess, made by putting other elements into another crystal's structure, and relaxing or resizing it with learned potentials"}, "values": {"refractive_index_at_long_wavelengths": 1.59, "electronic_permittivity": 2.51, "refractive_index_at_589_nm": 1.6, "refractive_index_at_589_nm_by_polarisation": {"along b": 1.59, "at 32° from a": 1.6, "at 42° from c": 1.61}, "birefringence_at_long_wavelengths": 0.017, "birefringence_at_589_nm": 0.018, "abbe_number": 50, "onset_of_direct_absorption_at_1_per_μm_eV": 6.56, "onset_above_band_gap_eV": 0.33, "onset_of_direct_absorption_at_10_per_μm_eV": 7.01, "direct_absorption_at_589_nm_per_μm": 0, "efficiency_of_an_ideal_solar_cell_0.5_μm_thick_by_direct_absorption_percent": 0.0}, "ground_state": {"method": "r²SCAN", "program": "dft", "energy_above_hull_meV_per_atom": 0, "magnetic_order": "none"}, "notes_on_the_results": {"notes": ["Every transition is moved up by 0.92 eV, which makes the least direct gap 6.54 eV, as in HSE06. The band gap in HSE06 is 6.23 eV, and without phonons nothing is absorbed between the two.", "The transition across r²SCAN's least direct gap, at a point near k = (0.4, 0, −0.33), is weak: its Kane energy 2|p|²/m is 0.79 eV, as a mean over polarisations. The first transition at that point whose mean Kane energy is 1 eV or more lies 0.57 eV higher.", "Some polarisation reaches 1 per μm at 6.54 eV, and at 6.90 eV all of them do, a spread of 0.36 eV. The first polarisation lies at 37° from c and the last at 28° from a, 89° apart.", "Up to 14 eV, the mean ε₂, smoothed, has peaks of 2.9 at 7.5 eV and 3.0 at 8.5 eV.", "Spin–orbit coupling, which is left out, narrows the least direct gap by 0.96 eV, and may move the onsets by as much."]}, "run_times": {"this_property": ["HSE06 single point with band energies (18 atoms, 24 k-points, bands at 6 k-points): 35 s on 16 vCPUs (AMD EPYC).", "r²SCAN single point with independent-particle optics, 2 runs (18 atoms, 60 k-points): 33 s (1 k-point for the optics, 38 empty bands) and 5.8 min (59 empty bands) on 4 vCPUs (AMD EPYC).", "Together these used 35 vCPU-minutes."]}}